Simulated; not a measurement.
{"kind": "the pinning of a ferroelectric domain wall by a point defect", "material": "HfO₂", "phase": "the polar orthorhombic phase (Pca2₁), with its long axis a, its polar and spacer layers of oxygen stacked along b, and its polar axis c. Its non-polar parent is taken as the cubic fluorite", "condition": "on its own relaxed lattice", "wall": "180° wall on (010), with the tetragonal pattern reversed and the polar layers in register, which is locally Pbca", "domains": "B is A under the operation (a,b,−c) about a cation's site of the cubic fluorite. The tetragonal pattern is the oxygen columns' alternating shift along a.", "route": "As the wall moves, the threefold oxygens pass through the cations' plane, into the next tetrahedron along c. A layer that is half switched shears towards the monoclinic phase, and isn't counted as a form of this wall.", "defect": "La in place of Hf paired with a vacancy of O, with a charge of +1", "site": "at (0, 0, 0) and (−0.25, −0.25, 0.25) of the non-polar parent's cell. The oxygen's site has 3 cation neighbours in A and 3 in B", "method": "Plane-wave PAW DFT at 0 K, with no applied field and no zero-point energy, in our DFT code, whose builds are named with the runs below. The main method is r²SCAN+rVV10, on whose forces the structures were relaxed. The periodic cell has 168 sites and two walls, and is 35 Å long. Its vectors are held at the clean cell's, midway through a step. The defect repeats every 7.3 Å along the wall, one to 53 Å², and every energy is for that area. A uniform background balances its charge, with no correction. Its images make a charged sheet, whose field can attract a wall that is more polarisable than a domain. One wall was put at 4 places, 5.0 Å apart. At each, the defect began on its own site, wherever the switching had carried that, and its diffusion wasn't searched. Deep in a domain the defect lies 11.9 Å or more from either wall. Each time DFT relaxed it, the learned potential PET-MAD then relaxed 11 shaken copies, and DFT tried the lowest other forms that it found, and those from the wall's other places, if any. PET-MAD also relaxed up to 22 starts each time with one nearby oxygen moved by about 1 Å. DFT tried up to three low forms from those, and any like forms from the other places, short of a hop, which lowered none of the structures. Switching carries one part of the defect along, and a wall that leaves it behind wasn't calculated. A wall's stated distance leaves out any slide or lean of under a fifth of a step. At its lowest place, the host's moves and any empty site count from a clean cell whose wall lies only about there, which can shift them by 0.1 Å or more. A climbing elastic band joins each place to the next. It began on the clean wall's path, and on another too where PET-MAD found a lower one from other orders of the moving rows. The values in r²SCAN, PBEsol, LDA and HSE06 are single points on the main method's structures, stretched to each one's own lattice, which tend to agree better than separate relaxations would. Our DFT code's energies are on a shifted 2×2×1 k-mesh, at a cutoff of 540 eV (510 in HSE06). Its search for lower electronic states was on for each of those points, which were closed shells, without spin.", "numerical_checks": "For 55 cases in AlN, GaN and ZnO, a cell of 1.5 or 2 times the area, with longer columns, changed 54 bindings by 0.012 eV on average (7% of their mean size, and 0.15 eV at most, though some under 0.04 eV rose by half or more), and one by 0.22 eV, or 46% (GaN's N vacancy with a charge of +3, which took another form in the wider cell). But the barrier through the defect, less the clean wall's, fell in 46 of the 47 that have one, on average by about 100% of its mean size, and in nine enough to change its sign. For three defects in PbTiO₃, at 2.25 times the area, those two changes were 27% and 87%. For six at HfO₂'s Pbca wall, at twice the area, they were 7% and 104%, and for a charged vacancy the second changed sign. At another of HfO₂'s (010) walls three bindings fell by 8 to 38%, most for a charged vacancy that had held the wall partway through a step. So barriers, and such bindings, hold only for the cell that is named. Other walls of fluorites, and the niobates, hadn't been compared so. In 16 cases VASP's bindings on the same structures differed by 4% on average. Three times as many shaken copies changed none of 15 defects in AlN, HfO₂ and PbTiO₃ by over 1 meV, but shakes can miss a lower form altogether. Only fluorites can have had such starts, and the method says if they did. ", "series": ["The 180° wall on (010), with the tetragonal pattern reversed and the polar layers in register, which is locally Pbca, moving so that the threefold oxygens pass through the cations' plane, into the next tetrahedron along c, in HfO₂, on its own relaxed lattice, with a defect at (0, 0, 0) and (−0.25, −0.25, 0.25) of the non-polar parent's cell, in a supercell of 168 sites, changing the defect", "The 180° wall on (010), with the tetragonal pattern reversed and the polar layers in register, which is locally Pbca, moving so that the threefold oxygens pass through the cations' plane, into the next tetrahedron along c, with La in place of a cation paired with a vacancy of O, with a charge of +1, at (0, 0, 0) and (−0.25, −0.25, 0.25) of the non-polar parent's cell, in a supercell of 168 sites, changing the crystal"], "lab_check": "No measured wall energy, barrier or binding energy was found for HfO₂ or ZrO₂, so these values are unchecked. Of the first twelve 180° walls calculated in Hf₀.₅Zr₀.₅O₂, the main method's lowest is the one that is locally Pbca, which is the one that has been imaged (PMC8814215). That is a weak test, since earlier calculations agree. A preprint's line scans find more La at two of HfO₂'s walls than in the domains (arXiv:2603.15041), and our mark, set beforehand, was that La paired with a vacancy binds by over 0.05 eV at more than half of the walls. It does so at four of the six that were calculated, one of them by only 0.07 eV, and the other two give no binding, since the vacancy hops. That too is weak, as it tests only a sign, and our rule for telling a hop was settled after those runs.", "frame": "The wall lies in the xy plane, with the domain A above it and B below, and a step moves it upwards, so that B grows. From the non-polar parent, A's cations are shifted against its anions towards +x, and B's towards −x, and at a 90° wall both towards +z as well. A row is a line of atoms along x.", "meanings": "The binding energy is how far the lowest of the wall's places lies below the defect deep in the domain that it prefers. It's about zero or negative for a defect that repels the wall. It's counted from the named site, and another may be far lower even in a domain. The highest climb is the largest rise from any place to a later one as the wall passes, where steps beyond those calculated are taken to have the clean barrier.", "binding_energy_eV": {"r²SCAN+rVV10": 0.006, "r²SCAN": 0.034, "PBEsol": -0.013, "LDA": -0.012, "HSE06": 0.031}, "energy_deep_in_B_less_that_deep_in_A_eV": {"r²SCAN+rVV10": 0.0, "r²SCAN": 0.001, "PBEsol": 0.0, "LDA": 0.0, "HSE06": 0.002}, "clean_wall's_barrier_eV": {"r²SCAN+rVV10": 0.826, "r²SCAN": 0.856, "PBEsol": 0.806, "LDA": 0.84, "HSE06": 0.93}, "barrier_of_the_step_through_the_defect_upwards_and_downwards_eV": {"r²SCAN+rVV10": [0.573, 0.523], "r²SCAN": [0.6, 0.533], "PBEsol": [0.577, 0.557], "LDA": [0.601, 0.623], "HSE06": [0.658, 0.603]}, "highest_climb_to_pass_the_defect_upwards_and_downwards_eV": {"r²SCAN+rVV10": [1.054, 1.06], "r²SCAN": [1.097, 1.131], "PBEsol": [1.024, 1.024], "LDA": [1.046, 1.046], "HSE06": [1.176, 1.207]}, "agreement": "The methods disagree on the sign of the defect's binding energy to the wall, and span 138% of the largest value. The methods agree on the sign of the barrier of the step through the defect, as the mean of its two directions, less the clean wall's, and span 24% of the largest value. The methods agree on the sign of the highest climb to pass the defect, in the harder direction, less the clean wall's barrier, and span 26% of the largest value.", "as_the_wall_passes": {"states": ["defect deep in A", "wall 8.1 Å below the pair's middle", "top of band 1", "wall 3.1 Å below the pair's middle", "top of band 2", "wall 1.9 Å above the pair's middle", "top of band 3", "wall 6.9 Å above the pair's middle", "defect deep in B"], "energies_eV": {"r²SCAN+rVV10": [0.0, 0.018, 1.054, -0.006, 0.567, 0.044, 0.962, 0.012, 0.0], "r²SCAN": [0.0, 0.021, 1.097, -0.034, 0.566, 0.033, 0.986, 0.014, 0.001], "PBEsol": [0.0, 0.019, 1.024, 0.018, 0.595, 0.038, 0.928, 0.013, 0.0], "LDA": [0.0, 0.017, 1.046, 0.068, 0.669, 0.046, 0.964, 0.012, 0.0], "HSE06": [0.0, 0.024, 1.176, -0.031, 0.627, 0.023, 1.052, 0.017, 0.002]}}, "in_r²SCAN+rVV10": {"clean_wall_energy_mJ_per_m2": -39, "single_domain": {"lattice_Å": {"a": 5.231, "b": 5.018, "c": 5.043}, "change_of_polarisation_as_the_wall_passes_by_Berry_phases_µC_per_cm2": 136.1}, "deep_in_A": {"La in place of Hf": {"distances_to_the_nearest_counter_ions_Å": [2.26, 2.37, 2.37, 2.39, 2.42, 2.45, 2.82, 3.22], "Bader_charge": 2.11}, "a vacancy of O": {"distances_of_the_nearest_counter_ions_from_the_empty_site_Å": [1.84, 2.32, 2.33, 3.29]}, "from_the_first_part_to_the_second_Å": [0.7, -0.71, -1.54], "furthest_move_of_a_host_atom": "O, by 0.35 Å"}, "deep_in_B": {"La in place of Hf": {"distances_to_the_nearest_counter_ions_Å": [2.26, 2.37, 2.37, 2.39, 2.42, 2.45, 2.82, 3.22], "Bader_charge": 2.11}, "a vacancy of O": {"distances_of_the_nearest_counter_ions_from_the_empty_site_Å": [1.84, 2.32, 2.33, 3.29]}, "from_the_first_part_to_the_second_Å": [-0.71, -0.71, -1.54], "furthest_move_of_a_host_atom": "O, by 0.35 Å"}, "at_the_lowest_of_the_wall's_places": {"La in place of Hf": {"distances_to_the_nearest_counter_ions_Å": [2.27, 2.36, 2.38, 2.42, 2.45, 2.49, 2.86, 3.18], "Bader_charge": 2.13}, "a vacancy of O": {"distances_of_the_nearest_counter_ions_from_the_empty_site_Å": [1.8, 2.29, 2.34, 3.34]}, "from_the_first_part_to_the_second_Å": [0.67, -0.71, -1.51], "furthest_move_of_a_host_atom": "O, by 1.05 Å"}}, "from_the_last_filled_level_to_the_first_empty_one_on_the_k-mesh_deep_in_A_deep_in_B_and_at_the_lowest_place_eV": {"about": "The charged sheet bends the bands across this cell, which can narrow these by 1 eV or more, and in a squat cell its images can widen them. So they're neither the crystal's gap nor a lone defect's level.", "r²SCAN+rVV10": [3.52, 3.52, 4.29], "HSE06": [4.5, 4.51, 5.34], "with_the_walls_and_no_defect": {"r²SCAN+rVV10": 5.1, "HSE06": 6.25}}, "structure_in_r²SCAN+rVV10": {"about": "The atoms within 3.9 Å of the first-named part of the defect at the lowest of the wall's places, in Å from it.", "atoms": ["La 0.000 0.000 0.000", "O -1.318 -1.328 1.290", "O 0.780 2.053 -0.868", "O 1.338 -1.470 1.314", "O -2.146 0.750 -0.825", "O -1.250 1.379 1.586", "O 1.346 1.306 1.637", "O -1.738 -1.759 -1.442", "O 0.589 -3.050 -0.682", "O 0.941 -0.987 -2.942", "O 3.195 0.760 -0.799", "Hf -2.486 2.450 0.291", "Hf 2.533 2.454 0.316", "Hf 0.014 -2.474 2.625", "Hf -0.131 -2.632 -2.467", "Hf -2.580 -0.170 -2.528", "Hf -2.507 -0.180 2.606", "Hf 2.535 -0.177 2.597", "O 0.699 -0.692 3.560", "Hf 2.716 -0.153 -2.500", "Hf -2.510 -2.777 0.316", "O -1.158 1.164 -3.385", "Hf 0.009 2.817 -2.497", "Hf 0.023 2.761 2.575", "Hf 2.557 -2.781 0.291"]}, "run_times": ["r²SCAN+rVV10 relaxation of the unit cell in our DFT code, with starts or steps proposed by the learned potential PET-MAD, and its Berry phases (12 atoms): 73 s on 8 vCPUs (AMD EPYC).", "r²SCAN+rVV10 relaxations and elastic bands of a clean wall in our DFT code, with starts or steps proposed by the learned potential PET-MAD (84 atoms): 2,595 s on 8 vCPUs (AMD EPYC).", "r²SCAN+rVV10 single points in our DFT code, with a search for lower electronic states, 2 runs (84 to 168 atoms): 558 to 1,245 s each on 8 vCPUs (AMD EPYC).", "r²SCAN+rVV10 relaxations and elastic bands of the clean wall in the defect's cell, in our DFT code, with starts or steps proposed by the learned potential PET-MAD (168 atoms): 2,444 s on 16 vCPUs (AMD EPYC).", "r²SCAN+rVV10 relaxations of the defect with the wall at one place, in our DFT code, with starts or steps proposed by the learned potential PET-MAD, 6 runs (167 atoms): 269 to 446 s each on 16 vCPUs (AMD EPYC).", "r²SCAN+rVV10 relaxations in our DFT code, where the defect's forms at the wall's places differed, from each other's, 2 runs (167 atoms): 4 to 1,160 s each on 16 vCPUs (AMD EPYC, Intel Xeon).", "a search by the learned potential PET-MAD for forms of the defect with one anion moved far, and r²SCAN+rVV10 relaxations in our DFT code of any low ones, 6 runs: 111 to 551 s each on 16 vCPUs (Intel Xeon, Intel Xeon 6975P-C).", "r²SCAN+rVV10 elastic bands of one step of the wall, in our DFT code, with starts or steps proposed by the learned potential PET-MAD, 3 runs (167 atoms): 1,057 to 1,474 s each on 16 vCPUs (AMD EPYC).", "r²SCAN relaxation of the unit cell in our DFT code, with starts or steps proposed by the learned potential PET-MAD, and its Berry phases (12 atoms): 61 s on 8 vCPUs (AMD EPYC).", "r²SCAN single points in our DFT code, with a search for lower electronic states (168 atoms): 1,211 s on 8 vCPUs (AMD EPYC).", "PBEsol relaxation of the unit cell in our DFT code, with starts or steps proposed by the learned potential PET-MAD, and its Berry phases (12 atoms): 63 s on 8 vCPUs (AMD EPYC).", "PBEsol single points in our DFT code, with a search for lower electronic states (168 atoms): 417 s on 8 vCPUs (AMD EPYC).", "LDA relaxation of the unit cell in our DFT code, with starts or steps proposed by the learned potential PET-MAD, and its Berry phases (12 atoms): 55 s on 8 vCPUs (AMD EPYC).", "LDA single points in our DFT code, with a search for lower electronic states (168 atoms): 275 s on 8 vCPUs (AMD EPYC).", "HSE06 relaxation of the unit cell in our DFT code, with starts or steps proposed by the learned potential PET-MAD (12 atoms): 63 s on 8 vCPUs (AMD EPYC).", "HSE06 single points in our DFT code, with a search for lower electronic states, 2 runs (167 to 168 atoms): 107 to 183 s each on one H200.", "r²SCAN+rVV10 single points in our DFT code, with a search for lower electronic states (167 atoms): 1,538 s on 16 vCPUs (AMD EPYC).", "r²SCAN single points in our DFT code, with a search for lower electronic states (167 atoms): 1,626 s on 16 vCPUs (AMD EPYC).", "PBEsol single points in our DFT code, with a search for lower electronic states (167 atoms): 451 s on 16 vCPUs (AMD EPYC).", "LDA single points in our DFT code, with a search for lower electronic states (167 atoms): 564 s on 16 vCPUs (AMD EPYC)."]}